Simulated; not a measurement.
{"formula": "MgSnAs2", "space_group": "I-42d", "property": "point defect", "of": {"defect": "O on As's site"}, "method": {"name": "r²SCAN+rVV10 supercell at one k-point, searched from several starting structures in PBEsol, corrected for its size, and set against HSE06's band edges", "program": "VASP 6.6.1, with our DFT code for the band edges and the permittivity, and pydefect 0.10.1 for the correction", "known_error": "Twenty donors' levels were 0.15 eV from measured ones on average, but the seven deeper than 0.1 eV were 0.4 off and the worst 1.4; formation energies were 0.5 eV off for Schottky and Frenkel pairs, nearly all in halides, and a like calculation of neutral oxygen vacancies was 0.8 eV off."}, "notes": ["Charges from +1 to −1 were calculated, in a supercell of 48 atoms whose images lie 11.3 Å apart. There, at one mean-value k-point, away from Γ, VASP relaxed nine defect structures with PBEsol, and then, with r²SCAN+rVV10, the best at each charge that the defect held. A relaxation stops, often at its first step in the second functional, once it is predicted to gain under 4 meV more in the first or 8 meV in the second, and that gain is counted. One that runs out of steps may have up to 50 meV left. The size correction (after Kumagai and Oba) uses a static permittivity of 11.7 to 12.5 by axis.", "O₂ is taken as no richer than at 1000 K and 1 bar, and all else is at 0 K.", "Only the nearest neighbours are listed, so longer bonds may be left out."], "caution": "The crystal's structure or ground state is in some doubt; see the notes after the results.", "structure": {"cell": {"a": 6.072, "c": 11.871}, "sites": [["Mg", "4a", 0, 0, 0], ["Sn", "4b", 0, 0, 0.5], ["As", "8d", 0.2499, 0.25, 0.125]], "relaxed_in": "r²SCAN+rVV10", "starting_structure": "a calculated one from the Materials Project"}, "values": {"host_band_gap_eV": 1.3, "stable_charges": [1, 0, -1], "transition_levels": [{"charges": "+1/0", "above_valence_band_eV": 0.26, "below_conduction_band_eV": 1.04}, {"charges": "0/-1", "above_valence_band_eV": 0.78, "below_conduction_band_eV": 0.52}], "formation_energy_with_fermi_level_at_valence_band_top_eV": {"+1": 2.52, "0": 2.78, "-1": 3.56}, "formation_energy_with_fermi_level_in_mid_gap_eV": 2.78, "growth_for_these_energies": {"favours_the_defect": "most", "chemical_potentials_from_elements_at_0_K_eV": {"O": -4.67, "As": -0.03}, "in_equilibrium_with": ["solid SnAs (structure by analogy)", "solid MgO from the Materials Project"]}, "unpaired_electrons": {"+1": 0, "0": 1, "-1": 0}, "capture_of_a_carrier": {"charge_before": -1, "captures": "hole", "zero_phonon_line_eV": 0.78, "relaxation_energy_eV": 0.33, "mean_phonon_energy_meV": 21, "huang_rhys_factor": 16.2, "classical_barrier_to_nonradiative_capture_eV": 0.15, "emission_peak_if_radiative_eV": 0.44, "emission_width_at_300_K_eV": 0.32}}, "ground_state": {"method": "r²SCAN+rVV10", "program": "our DFT code", "energy_above_hull_meV_per_atom": 0, "magnetic_order": "none"}, "notes_on_the_results": {"notes": ["Aligned by the mean electrostatic potential, HSE06's valence-band top lies 0.18 eV below r²SCAN+rVV10's, and its conduction-band bottom 0.12 eV above r²SCAN+rVV10's, whose gap is 1.00 eV with the supercell's settings. These values leave out spin–orbit coupling, which narrows the ground state's gap by 0.07 eV. Unless it is said below, a deep level stays put while those edges move, so its depth changes by that edge's shift.", "At a charge of +1, it has 2 Mg at 2.12 Å and 2 Sn at 2.33 to 2.37 Å, where As had 2 Mg at 2.61 Å and 2 Sn at 2.61 Å. At a charge of 0, with one unpaired electron and 42% of the atoms' spin on one Sn, it has 2 Mg at 1.99 Å and 1 Sn at 2.08 Å, where As had 2 Mg at 2.61 Å and 2 Sn at 2.61 Å (of which 1 Sn is now 3.33 Å away), and lies 0.7 Å off the site. At a charge of −1, it has 2 Mg at 1.98 Å and 1 Sn at 2.05 Å, where As had 2 Mg at 2.61 Å and 2 Sn at 2.61 Å (of which 1 Sn is now 3.25 Å away), and lies 0.9 Å off the site.", "At a charge of −1 the defect can capture a hole from the valence-band top, which frees 0.78 eV. The atoms then move, by 4.5 amu^½ Å in mass-weighted distance, and give 0.33 eV to phonons, so the emission peaks at 0.44 eV. Of that relaxation, 0.03 eV is the correction for the cell's size, mostly for the ions' polarisation beyond it. The motion and its forces are only those within the cell. By the forces that set off that motion, the phonons' mean energy is 21 meV, and so the Huang–Rhys factor is 16. That makes the band 0.19 eV wide at half its height in the cold, and 0.32 eV at 300 K. The two states' parabolas cross 0.15 eV up, which is the classical barrier to capture without light. Any error in HSE06's gap passes into these energies. Stiff modes rule the phonons' mean energy, so the Huang–Rhys factor is a lower bound. In our tests in GaN, this method's emission peaks were 0.15 to 0.9 eV too low.", "The remaining notes are on the crystal's structure and ground state.", "At its size, the gap in r²SCAN+rVV10 is typically 20 to 40% too narrow, by our tests, and can be under half the real one."]}, "run_times": {"this_property": ["Our DFT code, r²SCAN single point, 2 runs (8 atoms): 5 s (75 k-points) and 12 s (200 k-points) on 4 vCPUs.", "Our DFT code, r²SCAN single point with band energies, 3 runs (8 atoms): from 8 s (5×5×5 k-mesh, bands at 4 k-points) to 23 s (75 k-points, bands at 49 k-points) on 4 vCPUs, summing to 48 s.", "Our DFT code, HSE06 single point with band energies (8 atoms, 75 k-points, bands at 2 k-points): 52 s on 16 vCPUs (AMD EPYC).", "Our DFT code, r²SCAN DFPT Γ-point phonons, permittivity and Born charges with their ground state (8 atoms, 5×5×5 k-mesh, 9×9×9 k-mesh for the density and further k-points of its own for the field's response): 73 s on 16 vCPUs (AMD EPYC).", "pydefect, finite-size charge corrections, 9 runs: 2 to 3 s each on 4 vCPUs, summing to 19 s.", "Its runs, timed or not, include those on the perfect crystal, and any on an element, but not those behind its hull of competing phases."]}}